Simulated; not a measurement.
{"step": "SiCl(CH3)2* → Si(CH3)2* + Cl*", "face": "Ni(111)", "about": "Part of a network of reactions for the thermal atomic layer deposition of Ni on itself. The slab was cut from the crystal at rev-vdW-DF2's lattice (a = 3.497 Å), and is 6.1 Å thick, with its lowest 50% of atoms held. It's a magnet in rev-vdW-DF2, with up to 0.7 μB on an atom, and the learned potentials that proposed its structures take no spin. In rev-vdW-DF2's tests of this slab with Cl, CO and an adatom, a finer k-mesh than the energies' moved an energy of adsorption by up to 0.01 eV (0.8%), a wider cell (where the site was the same) by 0.007 eV (0.4%), and more held layers by 0.01 eV (0.6%), where the percentages are of those energies' mean size. r²SCAN+rVV10 makes the clean slab a stronger magnet than rev-vdW-DF2 does (0.81 μB an atom against 0.65), and can stand apart on it: counted from CH₄ and H₂, it puts a C atom 0.48 eV higher, against at most 0.13 on the pure metals without spin.", "method": "Plane-wave PAW DFT in our DFT code. rev-vdW-DF2 made the structures and vibrations, from starts that learned potentials proposed, and r²SCAN+rVV10, optB88-vdW and RPBE are single points on those structures. optB88-vdW is close kin to rev-vdW-DF2, so their agreement shows little, and RPBE has no dispersion, so it binds large fragments too weakly. A star marks what is adsorbed. Each fragment is alone in its cell on a clean face, where a film that grows is crowded and rough. Energies are electronic, with no zero-point energy unless they say so. The slab is Ni64, with its lowest 32 atoms held, in a cell of 0.85 nm² by 22.5 Å, with a dipole correction. Its k-mesh is 2×2 shifted for structures and 3×3 shifted for energies, which are extrapolated from a Gaussian smearing of 0.2 eV. Each energy had a search for lower electronic states. rev-vdW-DF2's also tested for a magnet, and the other methods have spin only where it found one. Wavenumbers are with the slab held still, so by the reduced mass the stretch of a bond to one of its atoms is too low, by up to about half where that atom is much the lighter. Reactants and products are each at their lowest found, and apart, from runs that aren't among those timed here. Atoms count as bonded within 1.22 times the sum of their covalent radii plus 0.1 Å, and hollows of different stacking aren't told apart.", "search": "The learned potential PET-MAD began 18 scans and 40 guesses with the bonds half made, and refined the lowest, which it also tried at 24 other places. Another learned potential climbed from 32 copies of the lowest tops. DFT tried 2 of the lowest paths, and a lower one may exist. Moves between sites and conformers are taken to be faster than the step. One calculator jumped between all these structures, which is the likely cause of any warning on its trajectory's energy.", "known_errors": ["Against 15 barriers of small molecules on Ru, Rh, Ir and NiAl, derived from measurements (three are those of functionals that match molecular beams, one of them RPBE), the mean absolute error was 0.41 eV (46% of the mean size) in rev-vdW-DF2, 0.50 (55%) in r²SCAN+rVV10, 0.35 (39%) in optB88-vdW and 0.16 (18%) in RPBE. On average rev-vdW-DF2 put the 7 from the gas 0.56 eV (77%) too low, the 5 splittings on the surface 0.29 eV (31%) too low and the 3 recombinations 0.28 eV (22%) too high. In rev-vdW-DF2, 29 differences between them of over 0.2 eV (0.87 on average) were 58% off, and 86% had the right sign. So rev-vdW-DF2 missed our pass mark (0.2 eV and 25%, with differences under 50% off and 85% right in sign). RPBE met it. Trends between faces are barely tested. No measured case had a halogen, a precursor or a large ligand, or was on Mo or a silicide.", "A random 162 steps were searched again on PET-MAD alone, about three times as hard and from another seed. In rev-vdW-DF2 its top was over 0.1 eV lower (about 14% of a typical barrier) in 24, and that much higher in 11. Only 10 of the lower ones were converged saddles that lead to the products, and those were at most 0.5 eV lower.", "As a test of the program alone, VASP made r²SCAN+rVV10 single points on the same structures for 1099 steps of smaller fragments without spin. Its barriers differed from our DFT code's by a mean 0.004 eV (0.6% of their mean size), and by at most 0.03."], "outcome": "The top is a saddle that was converged on DFT's forces, with a negative curvature along its mode. DFT relaxations from its two sides gave the structures before and after it. Those could stop at 0.05 eV/Å, so either may be a shelf and no true minimum.", "top_above_the_reactants_eV": {"rev-vdW-DF2": 0.03, "r²SCAN+rVV10": 0.01, "optB88-vdW": 0.07, "RPBE": 0.1, "range": "0.09 eV, of values near zero (0.06 eV without RPBE)"}, "reaction_energy_eV": {"rev-vdW-DF2": -0.42, "r²SCAN+rVV10": -0.52, "optB88-vdW": -0.35, "RPBE": -0.29, "range": "0.23 eV, 58% of their mean size (0.17 eV without RPBE)", "signs": "agree"}, "rates": {"about": "By transition-state theory, at kT/h over the highest in free energy of the top and the two sides, with no tunnelling, diffusion or count of equivalent paths. Where two fragments meet, a constant is per site, and is to be multiplied by both coverages. The adsorbate's atoms vibrate harmonically on a rigid slab, with imaginary modes and those under 50 cm⁻¹ raised to that, which understates the entropy of what is loosely bound.", "°C": [200, 300, 400], "forward": {"rev-vdW-DF2_zero_point_change_to_the_top_eV": -0.02, "rev-vdW-DF2_prefactor_over_the_top_at_300_°C_per_s": "2.3e+12", "log10_rate_constant_per_s": {"rev-vdW-DF2": [12.2, 12.2, 12.3], "r²SCAN+rVV10": [12.3, 12.4, 12.4], "optB88-vdW": [11.7, 11.9, 11.9], "RPBE": [11.4, 11.6, 11.7], "range": [0.9, 0.8, 0.7], "range_without_RPBE": [0.6, 0.5, 0.5]}}, "backward": {"rev-vdW-DF2_zero_point_change_to_the_top_eV": 0.01, "rev-vdW-DF2_prefactor_over_the_top_at_300_°C_per_s": "2.3e+12", "log10_rate_constant_per_s": {"rev-vdW-DF2": [7.4, 8.3, 8.9], "r²SCAN+rVV10": [6.6, 7.6, 8.3], "optB88-vdW": [7.8, 8.6, 9.1], "RPBE": [8.0, 8.8, 9.3], "range": [1.4, 1.2, 1.0], "range_without_RPBE": [1.2, 1.0, 0.8]}}}, "in_rev-vdW-DF2": {"apart": {"SiCl(CH3)2*": "Si to 1 Ni; Cl to 1 Ni", "Si(CH3)2*": "Si to 3 Ni", "Cl*": "Cl to 3 Ni"}, "along_the_path": {"before": {"eV_against_the_top_on_the_structures_mesh": -0.01, "parting_Si5–Cl10_Å": 2.25, "bonded": "Si to 3 Ni; Cl to 1 Ni"}, "top": {"eV_against_the_top_on_the_structures_mesh": 0.0, "parting_Si5–Cl10_Å": 2.35, "bonded": "Si to 3 Ni; Cl to 1 Ni"}, "after": {"eV_against_the_top_on_the_structures_mesh": -0.27, "parting_Si5–Cl10_Å": 3.25, "bonded": "Si to 3 Ni; Cl to 3 Ni"}}, "at_the_top": {"bonds_to_the_slab_Å": {"Si5–Ni(s)": [2.26, 2.43, 2.79], "Cl10–Ni(s)": [2.31]}, "own_bonds_Å": {"C1–Si5": 1.89, "Si5–C6": 1.89, "Si5–Cl10": 2.35}, "bader_charge_e": 0.07, "bader_charges_e": {"C1": -0.71, "Si5": 1.95, "C6": -0.7, "Cl10": -0.59}, "work_function_eV": {"clean": 5.33, "with_it": 4.7}, "d_band_centre_of_the_bonded_atoms_when_clean_eV": -1.46, "moment_of_the_cell_μB": {"clean": 41.45, "with_it": 40.66}, "largest_move_of_a_slab_atom_Å": 0.13, "wavenumbers_cm-1": "29i 34 42 127 144 149 169 171 173 202 259 293 632 659 720 732 766 831 1217 1228 1378 1381 1389 1396 2918 2923 2994 3003 3006 3008", "structure_Å": "C1 0.00 0.00 3.06; H2 -0.49 -0.86 2.59; H3 -0.76 0.79 3.20; H4 0.38 -0.31 4.05; Si5 1.42 0.71 2.04; C6 2.35 1.92 3.15; H7 1.77 2.85 3.23; H8 2.47 1.49 4.16; H9 3.34 2.17 2.75; Cl10 2.92 -1.08 2.28; Ni(s) -0.11 -0.44 0.01; Ni(s) 2.38 -0.45 0.13; Ni(s) 1.12 1.71 0.03"}}, "run_times": ["a search for a fragment's poses with the learned potential PET-MAD (74 atoms): 949 s on 16 vCPUs (Intel Xeon).", "a search for a step's saddles with the learned potential PET-MAD (74 atoms): 1,493 s on 16 vCPUs (Intel Xeon).", "rev-vdW-DF2 search for a saddle and its ends in our DFT code, with the learned potential PET-MAD choosing the steps, 2 runs (74 atoms): 424 to 1,405 s each on 16 vCPUs (AMD EPYC, Intel Xeon).", "rev-vdW-DF2 relaxation of a slab in our DFT code (64 atoms): 78 s on 16 vCPUs (AMD EPYC).", "rev-vdW-DF2 single point on a slab in our DFT code, with a search for lower electronic states, 3 runs (64 to 74 atoms): 145 to 533 s each on 16 vCPUs (AMD EPYC, Intel Xeon).", "r²SCAN+rVV10 single point on a slab in our DFT code, with a search for lower electronic states, 2 runs (64 to 74 atoms): 550 to 680 s each on 16 vCPUs (AMD EPYC, Intel Xeon).", "optB88-vdW single point on a slab in our DFT code, with a search for lower electronic states, 2 runs (64 to 74 atoms): 158 to 174 s each on 16 vCPUs (AMD EPYC).", "RPBE single point on a slab in our DFT code, with a search for lower electronic states, 2 runs (64 to 74 atoms): 180 to 316 s each on 16 vCPUs (AMD EPYC, Intel Xeon).", "searches for saddles and their ends with a learned potential, and not DFT (74 atoms): 18 s on one shared H100.", "rev-vdW-DF2 force constants of an adsorbate by finite differences in our DFT code, 2 runs (74 atoms): 583 to 1,689 s each on 16 vCPUs (AMD EPYC, Intel Xeon)."]}